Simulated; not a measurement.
{"formula": "C13H9Cu2IN4", "space_group": "P2_1/m", "property": "spin–orbit splittings at the band edges", "method": {"name": "r²SCAN with spin–orbit coupling", "program": "dft", "known_error": "In our tests on 11 semiconductors with no atom heavier than tellurium, r²SCAN's split-off energies were typically 5% under the measured ones (in Carrier and Wei, arXiv:cond-mat/0403409), while its gaps are usually too narrow, and its spin splittings have had only one test against measurement (Sakano et al., arXiv:1205.3005)."}, "notes": ["The bands, and so the gap, were made self-consistent with spin–orbit coupling, with no atom moved.", "The crystal has an inversion, which with time reversal keeps every level twofold, so no band's spins are split.", "Coordinates of k are in the reciprocal axes of the conventional cell.", "The remaining notes are on the crystal's structure and ground state.", "r²SCAN binds monovalent Cu in halides too weakly against divalent Cu and the metal, by 0.3 to 0.5 eV for each Cu atom in our tests against measurement. So it makes the real CuCl, CuBr and CuI unstable, and halides with less Cu too stable.", "r²SCAN+rVV10 puts Cu's and Ag's filled d levels too high, so such a compound's gap is typically 0.6 to 1.1 eV too narrow, and can close."], "values": {"r²SCAN_gap_without_the_coupling_eV": 1.41, "r²SCAN_gap_with_the_coupling_eV": 1.38, "valence_top_at": "near k = (0.25, 0, −0.33)", "conduction_bottom_at": "zone-boundary point k = (0, 0, 0.5)", "valence_spin_splitting_meV": 0, "valence_spin_splitting_coefficient_α_eV_Å": 0, "conduction_spin_splitting_meV": 0, "conduction_spin_splitting_coefficient_α_eV_Å": 0}, "structure": {"cell": {"a": 5.416, "b": 15.337, "c": 7.422, "beta": 89.76}, "sites": [["Cu", "4f", 0.0501, 0.1496, 0.1096], ["C", "2e", 0.5088, 0.25, 0.7839], ["C", "4f", 0.2456, 0.5215, 0.1512], ["C", "4f", 0.3299, 0.5255, 0.6835], ["C", "4f", 0.3622, 0.678, 0.1525], ["C", "4f", 0.3681, 0.0619, 0.7211], ["C", "4f", 0.413, 0.5871, 0.193], ["C", "4f", 0.4943, 0.0867, 0.2675], ["N", "4f", 0.17, 0.7058, 0.0502], ["N", "4f", 0.2837, 0.0636, 0.1847], ["H", "2e", 0.3524, 0.25, 0.6946], ["H", "4f", 0.0715, 0.5388, 0.089], ["H", "4f", 0.1659, 0.5477, 0.6139], ["H", "4f", 0.2324, 0.1105, 0.6826], ["H", "4f", 0.4812, 0.6554, 0.7037], ["I", "2e", 0.0045, 0.25, 0.4127]], "relaxed_in": "r²SCAN+rVV10", "starting_structure": "a measured one from the Crystallography Open Database"}, "ground_state": {"method": "r²SCAN+rVV10", "program": "dft", "energy_above_hull_meV_per_atom": 230, "magnetic_order": "none"}, "notes_on_the_results": {"notes": ["Without the coupling, neither edge is a threefold level that lies clear of the other bands, so no split-off energy is given.", "The remaining notes are on the crystal's structure and ground state.", "Its volume ends 6% smaller than in the measured structure from which it began. The calculation leaves out thermal and zero-point expansion."]}, "run_times": {"this_property": ["r²SCAN single point, 2 runs (58 atoms): 10 s (18 k-points) and 22 s (64 k-points) on 16 vCPUs (AMD EPYC).", "r²SCAN single point with band energies, 3 runs (58 atoms, 18 k-points): from 14 s (bands at 10 k-points) to 38 s (bands at 47 k-points) on 16 vCPUs, summing to 68 s.", "r²SCAN+SOC single point with band energies (58 atoms, 18 k-points, with a search for the band edges over many further k-points): 43 s on 16 vCPUs (AMD EPYC).", "Together these used 38 vCPU-minutes."]}}